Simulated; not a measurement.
{"formula": "KTl2AcBr6", "space_group": "P2_1/c", "property": "orbital make-up of the electronic states", "method": {"name": "r²SCAN+rVV10, with Löwdin's projections of the states", "program": "our DFT code", "known_error": "In our tests on 61 crystals, our DFT code and VASP agreed within 0.05 eV on a centre and 1 point on a share nine times in ten, but another choice of orbitals often changes a share by 10 to 60% of itself, and typically moves a centre by 0.1 eV, or by 0.3 for an early metal's d and 0.7 for a metal's p."}, "notes": ["Our DFT code projects the states on free atoms' orbitals, made orthogonal by Löwdin's method, and our own script averages over energy, so counts and shares are approximate.", "A shell's centre is the mean energy of the middle 80% of its filled states, over all its element's atoms, and its marks are the means around their 10% and 90% points. Its count includes its share of the bonds, so a formally empty shell has one too.", "Energies are from the valence-band top, and states are counted down to −12 eV, or −17 for K 3p, Tl 6s, Tl 6p, Ac 6d and Br 4p. A shell may have gaps between its marks, so its centre is a mean and needn't be a level. Weight in a distant band can pull a mark far out, and the centre too.", "The shares of the highest filled and the lowest empty state are means over any states that are degenerate with them. Those within 0.3 eV can differ, since a flatter band nearby can outweigh that state.", "The rest of the states lies in shells that aren't named, such as most elements' outer s, or in no orbital, as between the atoms. Most metals' empty p shells aren't projected on, so their neighbours' counts and shares take in part of that weight.", "The d shell of Ac is wide enough to take in part of the neighbours' states, so its weight in the filled states can be too high.", "The f shell of Ac is empty in the free atom, so its count is mixed in from other states, and its weight in the filled states depends much on the projection.", "These states are calculated without spin–orbit coupling, which would split Br 4p and Tl 6p.", "The remaining notes are on the crystal's structure and ground state.", "Without spin–orbit coupling, the gap in r²SCAN+rVV10 of a halide of Tl or Pb is typically about 10% too narrow.", "With spin–orbit coupling a gap in r²SCAN+rVV10 is usually too narrow, so it needn't be nearer the real one than the gap without."], "structure": {"cell": {"a": 7.681, "b": 8.649, "c": 13.063, "beta": 121.4}, "sites": [["K", "2a", 0, 0, 0], ["Tl", "4e", 0.1977, 0.0958, 0.7382], ["Ac", "2d", 0.5, 0, 0.5], ["Br", "4e", 0.1148, 0.1686, 0.444], ["Br", "4e", 0.2628, 0.6999, 0.4198], ["Br", "4e", 0.4151, 0.0656, 0.2503]], "relaxed_in": "r²SCAN+rVV10", "starting_structure": "a calculated one from the Alexandria database"}, "values": {"filled_shells": {"K 3p": {"electrons_per_atom": 6.0, "centre_eV": -12.11, "lower_mark_eV": -12.4, "upper_mark_eV": -12.0}, "Tl 6s": {"electrons_per_atom": 1.9, "centre_eV": -3.29, "lower_mark_eV": -4.4, "upper_mark_eV": -0.3}, "Tl 6p": {"electrons_per_atom": 0.8, "centre_eV": null, "lower_mark_eV": null, "upper_mark_eV": -1.2}, "Ac 6d": {"electrons_per_atom": 1.6, "centre_eV": null, "lower_mark_eV": null, "upper_mark_eV": -1.1}, "Ac 5f": {"electrons_per_atom": 0.4, "centre_eV": -1.28, "lower_mark_eV": -3.0, "upper_mark_eV": -0.7}, "Br 4p": {"electrons_per_atom": 5.4, "centre_eV": -1.43, "lower_mark_eV": -2.5, "upper_mark_eV": -0.7}}, "shares_within_0.3_eV_of_the_valence_band_top_percent": {"Br 4p": 67, "Tl 6s": 28, "Ac 6d": 2, "Tl 6p": 1, "Ac 5f": 1, "the rest": 1}, "shares_within_0.3_eV_of_the_conduction_band_bottom_percent": {"Tl 6p": 69, "Ac 6d": 12, "Br 4p": 5, "Ac 5f": 1, "the rest": 13}, "shares_of_the_highest_filled_state_percent": {"Br 4p": 70, "Tl 6s": 27, "Ac 5f": 1, "Tl 6p": 1, "the rest": 1}, "shares_of_the_lowest_empty_state_percent": {"Tl 6p": 76, "Ac 6d": 5, "Br 4p": 3, "Ac 5f": 2, "the rest": 13}}, "ground_state": {"method": "r²SCAN+rVV10", "program": "our DFT code", "energy_above_hull_meV_per_atom": 65, "magnetic_order": "none"}, "notes_on_the_results": {"notes": ["Part of Tl 6p lies far down, among the s bands, which pull its lower mark down to −14.0 eV, and can pull its centre too, which comes out at −3.60 eV, so neither is given as a value.", "Part of Ac 6d lies far down, among the s bands, which pull its lower mark down to −13.7 eV, and can pull its centre too, which comes out at −3.72 eV, so neither is given as a value.", "The highest energy at which K 3p holds most of the states is −12.03 eV, and the next band begins 2.20 eV above that."]}, "run_times": {"this_property": ["Our DFT code, r²SCAN+rVV10 single point with density of states (20 atoms, 36 k-points, 280-point k-mesh for the density of states): 3.3 min on 16 vCPUs (Intel Xeon)."]}}